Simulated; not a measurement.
{"formula": "Ba2Pd3ZnGa4", "space_group": "P-4m2", "property": "orbital make-up of the electronic states", "method": {"name": "r²SCAN, with Löwdin's projections of the states", "program": "our DFT code", "known_error": "In our tests on 61 crystals, our DFT code and VASP agreed within 0.05 eV on a centre and 1 point on a share nine times in ten, but another choice of orbitals often changes a share by 10 to 60% of itself, and typically moves a centre by 0.1 eV, or by 0.3 for an early metal's d and 0.7 for a metal's p."}, "notes": ["Our DFT code projects the states on free atoms' orbitals, made orthogonal by Löwdin's method, and our own script averages over energy, so counts and shares are approximate.", "A shell's centre is the mean energy of the middle 80% of its filled states, over all its element's atoms, and its marks are the means around their 10% and 90% points. Its count includes its share of the bonds, so a formally empty shell has one too.", "In our tests against measurement (in arXiv:1505.05245 and arXiv:2007.11150), r²SCAN put the d states of Zn and Cd 1.6 to 3.2 eV too high.", "Energies are from the Fermi level, and states are counted down to −12 eV, or −17 for Ba 5p, Zn 3d, Ga 4s and Ga 4p. A shell may have gaps between its marks, so its centre is a mean and needn't be a level. Weight in a distant band can pull a mark far out, and the centre too.", "Densities of states are of both spins, and are converged to about 5%, except beside narrow peaks and in dips. Those at the Fermi level are averaged over about 0.1 eV, so beside a steep edge they take in its tail.", "The rest of the states lies in shells that aren't named, such as most elements' outer s, or in no orbital, as between the atoms. Most metals' empty p shells aren't projected on, so their neighbours' counts and shares take in part of that weight.", "The empty d shell of Ba is projected on for the shares, and not for the counts.", "The d shell of Ba is wide enough to take in part of the neighbours' states, so its weight at the Fermi level can be too high.", "These states are calculated without spin–orbit coupling, which would split Ba 5p."], "structure": {"cell": {"a": 4.515, "c": 10.532}, "sites": [["Ba", "2g", 0, 0.5, 0.2481], ["Pd", "1a", 0, 0, 0], ["Pd", "2g", 0, 0.5, 0.6223], ["Zn", "1b", 0.5, 0.5, 0], ["Ga", "1c", 0.5, 0.5, 0.5], ["Ga", "1d", 0, 0, 0.5], ["Ga", "2g", 0, 0.5, 0.8792]], "relaxed_in": "r²SCAN", "starting_structure": "a calculated one from the Alexandria database"}, "values": {"filled_shells": {"Ba 5p": {"electrons_per_atom": 5.9, "centre_eV": -13.39, "lower_mark_eV": -13.6, "upper_mark_eV": -12.2}, "Pd 4d": {"electrons_per_atom": 9.4, "centre_eV": -3.19, "lower_mark_eV": -4.3, "upper_mark_eV": -2.1}, "Zn 3d": {"electrons_per_atom": 10.0, "centre_eV": -7.46, "lower_mark_eV": -7.8, "upper_mark_eV": -7.0}, "Ga 4s": {"electrons_per_atom": 1.4, "centre_eV": -6.13, "lower_mark_eV": -8.1, "upper_mark_eV": -1.4}, "Ga 4p": {"electrons_per_atom": 2.4, "centre_eV": -2.49, "lower_mark_eV": -6.9, "upper_mark_eV": -0.3}}, "states_at_the_fermi_level_per_eV_per_atom": 0.53, "mean_states_per_eV_per_atom_in_ranges_from_the_fermi_level": {"−1.5 to 0 eV": 0.44, "−0.3 to 0 eV": 0.49, "0 to 0.3 eV": 0.61, "0 to 1.5 eV": 0.48}, "shares_at_the_fermi_level_percent": {"Ga 4p": 54, "Ba 5d": 22, "Pd 4d": 12, "Ga 4s": 4, "the rest": 8}, "states_at_the_fermi_level_per_eV_per_atom_of_its_element": {"Ba 5d": 0.57, "Pd 4d": 0.21, "Zn 3d": 0.014, "Ga 4s": 0.054, "Ga 4p": 0.71}}, "ground_state": {"method": "r²SCAN", "program": "our DFT code", "energy_above_hull_meV_per_atom": 56, "magnetic_order": "none"}, "notes_on_the_results": {"notes": ["Within 1.5 eV of the Fermi level the density of states, per eV and atom and averaged over about 0.1 eV, is highest (0.63) at +0.20 eV. Within 1.5 eV of the Fermi level it is lowest (0.35) at −1.40 eV."]}, "run_times": {"this_property": ["Our DFT code, r²SCAN single point with density of states, 2 runs (10 atoms, 256 k-points, 1,575-point k-mesh for the density of states): 40 to 42 s each on 16 vCPUs (AMD EPYC).", "Of these, the runs added for the analysis of the shells (methods run: r²SCAN) used 11 vCPU-minutes.", "Of these, the runs added for the analysis of the Fermi level (methods run: r²SCAN) used 11 vCPU-minutes.", "A calculation may also rest on runs that weren't added for it."]}}